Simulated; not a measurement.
{"formula": "Bi2Sn2Te5", "space_group": "P-3m1", "property": "Seebeck coefficient against doping and temperature", "of": {"carriers": "electrons"}, "method": {"name": "Boltzmann equation at a constant relaxation time, on HSE06's bands with spin–orbit coupling, as our own script fitted them to its levels and r²SCAN's", "program": "The DFT code and BoltzTraP2 26.3.1", "known_error": "In our tests on five undoped semimetals at 300 K, it had the wrong sign in two, and missed the measured coefficients by 8 to 79 μV/K, while it gave another, Fe₂VAl, a false gap of about 1 eV. In later tests with the DFT code on ScAs and WSi₂, whose bands overlap by over 1 eV, it had the right signs, and missed their small coefficients by up to 7 μV/K. In our tests on 16 doped crystals with gaps under 1 eV in r²SCAN, it missed 66 measured coefficients by 20 μV/K in the median, and nine in ten by under 70. Our checks add no k-points between the lines that a note describes, so a value can occasionally be off by several times what they show, above all where many bands cross near an edge, as in a supercell."}, "notes": ["Each mass is that of one parabolic band with as many electrons and the same conductivity or Seebeck coefficient. Those are of the electrons alone, and count the undoped crystal's own among them.", "While one sign of carrier conducts, the coefficient depends on how the relaxation time changes with energy, and not on its length. The second set of values has scattering in proportion to the density of states, which in doped crystals missed measurements by more, nearly always falling short, and sometimes had the wrong sign. Among undoped semimetals it had the measured sign in CoSi, NbP, NbAs, TaAs and ScAs, but on r²SCAN's bands not in Fe₂VAl.", "Doping only moves the Fermi level in the static crystal's bands, which is crude at 10²¹ per cm³. Phonon drag and polarons are left out, and whether the crystal can be so doped or so heated isn't calculated.", "The remaining notes are on the crystal's structure and ground state.", "Without spin–orbit coupling, the gap in r²SCAN+rVV10 of a compound of Pb, Bi or Po can be far wider than the real one, as it is in PbTe and Bi₂Te₃.", "With spin–orbit coupling a gap in r²SCAN+rVV10 is usually too narrow, so it needn't be nearer the real one than the gap without."], "caution": "Some of these results are doubtful; see the notes after them.", "values": {"net_doping_per_cm3": [1e+18, 1e+19, 1e+20, 1e+21], "seebeck_coefficient_microvolt_per_K": {"300 K": [120, 10, -46, null], "600 K": [109, 87, -51, null], "900 K": [96, 86, -11, null]}, "seebeck_coefficient_with_scattering_by_density_of_states_microvolt_per_K": {"300 K": [-8, -19, -49, null], "600 K": [-51, -56, -55, null], "900 K": [-55, -56, -47, null]}, "seebeck_coefficient_by_axis_microvolt_per_K": {"a": {"300 K": [95, -14, -46, null], "600 K": [74, 53, -57, null], "900 K": [61, 52, -29, null]}, "c": {"300 K": [253, 188, -46, null], "600 K": [288, 289, 93, null], "900 K": [268, 267, 174, null]}}, "conductivity_over_relaxation_time_1e18_per_ohm_m_s": {"300 K": [2.0, 1.9, 7.2, null], "600 K": [5.9, 5.7, 7.4, null], "900 K": [9.7, 9.6, 9.4, null]}, "conductivity_over_relaxation_time_by_axis_1e18_per_ohm_m_s": {"a": {"300 K": [2.6, 2.5, 11, null], "600 K": [7.5, 7.3, 11, null], "900 K": [12, 12, 13, null]}, "c": {"300 K": [0.97, 0.68, 0.47, null], "600 K": [2.9, 2.5, 0.94, null], "900 K": [4.9, 4.6, 2.5, null]}}, "undoped_seebeck_coefficient_microvolt_per_K": {"300 K": 131, "600 K": 111, "900 K": 97}, "undoped_seebeck_coefficient_with_scattering_by_density_of_states_microvolt_per_K": {"300 K": -8, "600 K": -50, "900 K": -55}, "undoped_seebeck_coefficient_by_axis_microvolt_per_K": {"a": {"300 K": 106, "600 K": 76, "900 K": 62}, "c": {"300 K": 258, "600 K": 288, "900 K": 268}}, "undoped_conductivity_over_relaxation_time_1e18_per_ohm_m_s": {"300 K": 2.1, "600 K": 6.0, "900 K": 9.8}, "undoped_conductivity_over_relaxation_time_by_axis_1e18_per_ohm_m_s": {"a": {"300 K": 2.6, "600 K": 7.5, "900 K": 12}, "c": {"300 K": 1.0, "600 K": 2.9, "900 K": 4.9}}, "undoped_carriers_of_each_sign_per_cm3": {"300 K": 7.7e+18, "600 K": 3.2e+19, "900 K": 6.8e+19}, "fermi_level_above_the_conduction_band_bottom_eV": {"300 K": [0.06, 0.07, 0.2, null], "600 K": [0.09, 0.1, 0.2, null], "900 K": [0.13, 0.13, 0.21, null]}, "conductivity_mass_in_electron_masses": {"300 K": [0.27, 0.28, 0.39, null], "600 K": [0.36, 0.36, 0.42, null], "900 K": [0.42, 0.43, 0.46, null]}, "seebeck_mass_in_electron_masses": {"300 K": [0.34, 0.38, 0.34, null], "600 K": [0.37, 0.37, 0.32, null], "900 K": [0.35, 0.35, 0.35, null]}, "highest_power_factor_over_relaxation_time_1e10_W_per_m_K2_s": {"300 K": 2.6, "600 K": 12, "900 K": 31}, "doping_at_that_power_factor_per_cm3": {"300 K": 5e+19, "600 K": 5e+20, "900 K": 6e+20}, "seebeck_coefficient_at_that_power_factor_microvolt_per_K": {"300 K": -81, "600 K": -74, "900 K": -108}, "overlap_of_these_bands_eV": 0.02}, "structure": {"cell": {"a": 4.43, "c": 17.761}, "sites": [["Bi", "2c", 0, 0, 0.323], ["Sn", "2d", "1/3", "2/3", 0.1048], ["Te", "1a", 0, 0, 0], ["Te", "2d", "1/3", "2/3", 0.4179], ["Te", "2d", "1/3", "2/3", 0.7923]], "relaxed_in": "r²SCAN+rVV10", "starting_structure": "a calculated one from the Open Quantum Materials Database"}, "ground_state": {"method": "r²SCAN+rVV10", "program": "dft", "energy_above_hull_meV_per_atom": 3, "magnetic_order": "none"}, "notes_on_the_results": {"notes": ["The bands are r²SCAN's, corrected by a fit to HSE06's own levels at 34 k-points. Near the edges the fit misses a point that is left out of it by about 4 meV, on average.", "The bands have an overlap of 0.02 eV, against an overlap of 0.02 eV in r²SCAN with spin–orbit coupling. A narrow gap or an overlap can change much with the method, and these results with it. HSE06 was made self-consistent on a thin k-mesh, which can widen a narrow gap by about 0.05 eV.", "The sums count the calculated bands' states within 1.2 eV of the band edges, with BoltzTraP2's limit on the Fermi function's argument (fd._FD_XMAX) set to 60. For the second set, our script finds the mean squared velocity at each energy in bins of 0.005 meV, on up to eight randomly shifted k-meshes.", "BoltzTraP2 interpolated the bands from 4,171 k-points that symmetry leaves distinct, and misses further points near the edges by about 1 meV. The crystal's lattice planes lie up to 17.8 Å apart, so each k-point near a band edge was put on a line of 16 across the zone, at right angles to those planes. As a check, the sums were repeated with lines of half as many, and with a Fourier series that is smoother from one line to the next, and on a coarser mesh of the interpolated bands, each time with other random shifts. That changes the given tables of Seebeck coefficients and conductivities by 1% or less, with a coefficient's size taken as at least 86 μV/K and at most 500.", "The undoped crystal's own electrons and holes change the coefficient by 10 μV/K or more up to 10¹⁹ per cm³ at 300 K, up to 10²⁰ at 600 K and up to 10²⁰ at 900 K, and the second set's often at heavier doping and lower temperature too. Those values, of which some even have their sign reversed, hang on the overlap, and on giving electrons and holes the same relaxation time.", "The undoped values hang on the overlap, and the coefficient above all on the assumption that electrons and holes have the same relaxation time. At 300, 600 and 900 K the two sets disagree even in its sign, so the bands alone don't settle it.", "A null Seebeck coefficient at one doping is where the Fermi level would lie over 0.5 eV beyond the overlap, which wasn't calculated.", "The values without an axis are for grains of all orientations side by side. It can conduct under 5% as well along c as it does at best, so the coefficient there is of little use, and a few carriers of the other sign can set it.", "The highest power factor is sought among the dopings of 10¹⁷ to 10²¹ per cm³ that give the coefficient the carriers' own sign, and leave the Fermi level within 0.5 eV of the overlap. At 600 and 900 K it is still rising at one of those limits. At 300 and 600 K its coefficient is under 100 μV/K in size, so the carriers' own conduction of heat would leave a poor thermoelectric."]}, "run_times": {"this_property": ["r²SCAN single point, 2 runs (9 atoms): 9 s (36 k-points) and 9 s (225 k-points) on 4 vCPUs.", "r²SCAN single point with band energies, 2 runs (9 atoms, 98 k-points): 14 s (bands at 23 k-points) and 29 s (bands at 71 k-points) on 4 vCPUs (Intel Xeon).", "r²SCAN+SOC single point with band energies, 11 runs (9 atoms, 98 k-points): from 7 s (bands at 5 k-points) to 58 s (bands at 100 k-points) on 16 vCPUs, summing to 5.2 min.", "Gaussian-process model of a hybrid's correction to the bands, 3 runs: 2 s each on 4 vCPUs (Intel Xeon), summing to 6 s.", "HSE06+SOC single point with band energies, 2 runs (9 atoms, 16 k-points, light settings): 93 s (bands at 12 k-points) and 3.4 min (bands at 18 k-points) on 16 vCPUs.", "r²SCAN+SOC single point with band energies, 35 runs (9 atoms, 98 k-points): from 39 s (bands at 103 k-points) to 2.8 min (bands at 104 k-points) on 16 vCPUs (Intel Xeon), summing to 57 min.", "BoltzTraP2, band interpolation and Boltzmann transport, 2 runs (9 atoms, 8 bands, 4,171 irreducible k-points): 3.1 to 3.2 min each on 16 vCPUs (AMD EPYC).", "BoltzTraP2, band interpolation and Boltzmann transport, 2 runs (9 atoms, 8 bands): 99 s (2,095 irreducible k-points) and 3.2 min (4,171 irreducible k-points) on 4 vCPUs.", "Together these used 20 vCPU-hours."]}}